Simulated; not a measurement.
{"formula": "SnW(PO4)2", "space_group": "C2/m", "property": "effective masses", "method": {"name": "r²SCAN+U without spin–orbit coupling or phonons, as the bare bands' conductivity masses, averaged over each edge's carriers at 300 K", "program": "The DFT code and BoltzTraP2 26.3.1"}, "notes": ["A carrier's mass is the harmonic mean over directions.", "The distance to the next band is the least at one k-point, among the states within 0.1 eV of the edge.", "The masses are averaged over magnetic domains.", "Spin–orbit coupling on its heavy atoms can change the masses markedly.", "The moments are held in their order, which a real crystal may have lost at 300 K. Another order, even of nearly the same energy, can halve or double a heavy mass.", "Values are capped at 50 mₑ. A heavier mass is only rough, and the interpolation's noise can make it far too light.", "These masses can depend strongly on the U, and with the same U two codes differed by a quarter in one of our tests. Real carriers in such a crystal may hop as small polarons, which are left out.", "The remaining notes are on the crystal's structure and ground state.", "The gap in r²SCAN+U may be too narrow, but a U on Mo or W can also open a gap in a crystal that is really a metal.", "The magnetic orders were compared without spin–orbit coupling, which is strong on W, and can change which is lowest.", "r²SCAN+U can choose the wrong magnetic order, or give one to a crystal that really has none."], "caution": "Some of these results are doubtful; see the notes after them.", "structure": {"cell": {"a": 8.071, "b": 5.328, "c": 7.459, "beta": 92.21}, "sites": [["Sn", "2a", 0, 0, 0], ["W", "2c", 0, 0, 0.5], ["P", "4i", 0.364, 0, 0.7217], ["O", "4i", 0.24, 0, 0.5588], ["O", "4i", 0.2903, 0, 0.9039], ["O", "8j", 0.0269, 0.2614, 0.2983]], "relaxed_in": "r²SCAN+U (U = 3 eV on W)", "starting_structure": "a calculated one from the Alexandria database"}, "values": {"electron_mass_mₑ": 26, "electron_masses_by_direction_mₑ": {"normal to the bc plane": 13, "along b": 30, "along c": "over 50"}, "electron_density_of_states_mass_mₑ": 15, "effective_density_of_conduction_states_at_300_K_per_cm3": 1.5e+21, "distance_to_the_next_conduction_band_of_its_spin_eV": 0.96, "hole_mass_mₑ": 6.6, "hole_masses_by_direction_mₑ": {"at 2° from a": 4.9, "along b": 6.5, "at 2° from the normal to the ab plane": 11}, "hole_density_of_states_mass_mₑ": 4.7, "effective_density_of_valence_states_at_300_K_per_cm3": 2.5e+20, "distance_to_the_next_valence_band_of_its_spin_eV": 0.29}, "ground_state": {"method": "r²SCAN+U", "program": "dft", "energy_above_hull_meV_per_atom": 39, "magnetic_order": "antiferromagnetic"}, "notes_on_the_results": {"notes": ["Electrons: 12.8 mₑ normal to the bc plane, 29.7 along b and 270 along c, with a harmonic mean of 25.9. Their density-of-states mass, with all bands and valleys, is 15.1 mₑ. At the edge's own wavevector, the next band of its spin lies 1.00 eV higher. Among the states within 0.1 eV of the edge, that vertical distance falls to about 0.96 eV.", "The magnetic cell is twice as large as the crystal's primitive cell. That folds the bands, so the next band can be the same one, brought from another wavevector.", "The remaining notes are on the crystal's structure and ground state.", "The lowest calculated mixture of competing phases rests on the fitted energy of W, with which that metal's compounds are usually off by 0.1 eV for each of its atoms, and seldom by over 0.3. Alloys and other metal-rich compounds of W are left out in r²SCAN+U, and one of them might lower the mixture."], "on_the_method": {"known_error": "We have no test on magnets or on bands as narrow as its electrons' and holes', whose masses depend strongly on the functional and the U, and whose real carriers often hop as small polarons."}}, "run_times": {"this_property": ["r²SCAN+U single point with band energies, 4 runs (24 atoms, 128 k-points, spin-polarised): from 34 s (bands at 101 k-points) to 61 s (bands at 320 k-points) on 16 vCPUs (AMD EPYC), summing to 3.3 min.", "BoltzTraP2, band interpolation and Boltzmann transport (24 atoms, 6 bands, 216 irreducible k-points): 4 s on 4 vCPUs (Intel Xeon).", "Together these used 53 vCPU-minutes."]}}